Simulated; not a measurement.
{"formula": "YCuOSe", "space_group": "P4/nmm", "property": "orbital make-up of the electronic states", "method": {"name": "r²SCAN, with Löwdin's projections of the states", "program": "our DFT code", "known_error": "In our tests on 61 crystals, our DFT code and VASP agreed within 0.05 eV on a centre and 1 point on a share nine times in ten, but another choice of orbitals often changes a share by 10 to 60% of itself, and typically moves a centre by 0.1 eV, or by 0.3 for an early metal's d and 0.7 for a metal's p."}, "notes": ["Our DFT code projects the states on free atoms' orbitals, made orthogonal by Löwdin's method, and our own script averages over energy, so counts and shares are approximate.", "A shell's centre is the mean energy of the middle 80% of its filled states, over all its element's atoms, and its marks are the means around their 10% and 90% points. Its count includes its share of the bonds, so a formally empty shell has one too.", "What a shell has below the lowest energy that is counted, as in the 2s bands of N, O and F, is left out, so its count can be short.", "Energies are from the valence-band top, and states are counted down to −12 eV. A shell may have gaps between its marks, so its centre is a mean and needn't be a level. Weight in a distant band can pull a mark far out, and the centre too.", "The shares of the highest filled and the lowest empty state are means over any states that are degenerate with them. Those within 0.3 eV can differ, since a flatter band nearby can outweigh that state.", "The d shell of Y is wide enough to take in part of the neighbours' states, so its weight in the filled states can be too high.", "These states are calculated without spin–orbit coupling, which would split Se 4p.", "The remaining notes are on the crystal's structure and ground state.", "r²SCAN puts Cu's and Ag's filled d levels too high, so such a compound's gap is typically 0.6 to 1.1 eV too narrow, and can close."], "caution": "Some of these results are doubtful; see the notes after them.", "values": {"filled_shells": {"Y 4d": {"electrons_per_atom": 1.3, "centre_eV": -4.44, "lower_mark_eV": -5.7, "upper_mark_eV": -2.0}, "Cu 3d": {"electrons_per_atom": 9.8, "centre_eV": -2.09, "lower_mark_eV": -3.8, "upper_mark_eV": -0.8}, "O 2p": {"electrons_per_atom": 4.9, "centre_eV": -4.11, "lower_mark_eV": -5.4, "upper_mark_eV": -2.9}, "Se 4p": {"electrons_per_atom": 4.9, "centre_eV": -3.67, "lower_mark_eV": -5.8, "upper_mark_eV": -0.7}}, "shares_within_0.3_eV_of_the_valence_band_top_percent": {"Se 4p": 49, "Cu 3d": 42, "Y 4d": 4, "O 2p": 2, "the rest": 3}, "shares_within_0.3_eV_of_the_conduction_band_bottom_percent": {"Se 4p": 16, "Y 4d": 9, "O 2p": 1, "the rest": 73}, "shares_of_the_highest_filled_state_percent": {"Se 4p": 53, "Cu 3d": 39, "O 2p": 4, "Y 4d": 3, "the rest": 1}, "shares_of_the_lowest_empty_state_percent": {"Se 4p": 13, "Y 4d": 7, "the rest": 80}}, "structure": {"origin_choice": 2, "cell": {"a": 3.871, "c": 8.739}, "sites": [["Y", "2c", 0.25, 0.25, 0.3723], ["Cu", "2a", 0.75, 0.25, 0], ["O", "2b", 0.75, 0.25, 0.5], ["Se", "2c", 0.25, 0.25, 0.8185]], "relaxed_in": "r²SCAN", "starting_structure": "a calculated one from the Materials Cloud three-dimensional crystals database, as copied in the data set Massive Atomic Diversity"}, "ground_state": {"method": "r²SCAN", "program": "our DFT code", "energy_above_hull_meV_per_atom": 13, "magnetic_order": "none"}, "notes_on_the_results": {"notes": ["The rest of the states lies in shells that aren't named, such as most elements' outer s, or in no orbital, as between the atoms. At the conduction-band bottom it is so large that the named shells are a poor description. Most metals' empty p shells aren't projected on, so their neighbours' counts and shares take in part of that weight."]}, "run_times": {"this_property": ["Our DFT code, r²SCAN single point with density of states (8 atoms, 147 k-points, 1,372-point k-mesh for the density of states): 7 s on 16 vCPUs (AMD EPYC)."]}}